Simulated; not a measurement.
{"formula": "TaFe4Al3", "space_group": "P4/mmm", "property": "electric field gradients and quadrupole couplings", "method": {"name": "r²SCAN", "program": "dft", "known_error": "In our tests on 74 crystals, none a known magnet or with a U, 83 quadrupole couplings lay typically 10% from the measured ones, but small ones can be far off, and in four salts with nearly degenerate d orbitals Fe's Mössbauer splittings were mostly 1.6 to 3 times too large."}, "notes": ["The gradients are for atoms at rest. Vzz is the tensor's principal value of largest size. A coupling is the size of eQVzz/h, for the isotope's tabulated quadrupole moment Q (Stone, IAEA, INDC(NDS)-0833, 2021). A site's number counts its element's sites in the structure's order.", "Spin–orbit coupling is left out, which can move the gradients at and beside Ta. In our tests it moved some heavy elements' by next to nothing, and Bi's in Bi₂Se₃ by over half.", "The gradients are those of the magnetic state, whose order, uneven filling of the orbitals or slight distortion can give a site a gradient or an asymmetry that the structure's symmetry forbids. Where it makes a site's atoms differ, the largest is given. An NQR line leaves out the hyperfine field of that order, which would split it.", "The remaining notes are on the crystal's structure and ground state.", "r²SCAN puts the magnetic metals Cr, Fe and Co too low in energy beside many of their compounds, so one that has been made can seem unstable, most of all where that element is among its competing phases.", "r²SCAN can give a metal moments that are too large, or that the real one lacks, and can choose the wrong order."], "caution": "Some of these results are doubtful; see the notes after them.", "structure": {"cell": {"a": 3.031, "c": 11.198}, "sites": [["Ta", "1a", 0, 0, 0], ["Fe", "2h", 0.5, 0.5, 0.1326], ["Fe", "2h", 0.5, 0.5, 0.3872], ["Al", "1b", 0, 0, 0.5], ["Al", "2g", 0, 0, 0.2565]], "relaxed_in": "r²SCAN", "starting_structure": "a calculated one from the Alexandria database"}, "values": {"sites": {"Ta": {"Vzz_1e21_V_per_m2": -9.35, "asymmetry": 0.39, "isotope": "181Ta", "quadrupole_coupling_size_MHz": 716, "highest_NQR_line_MHz": 151}, "Fe1": {"Vzz_1e21_V_per_m2": 1.75, "asymmetry": 0.34}, "Fe2": {"Vzz_1e21_V_per_m2": 0.81, "asymmetry": 0.33}, "Al1": {"Vzz_1e21_V_per_m2": 1.07, "asymmetry": 0.35, "Vzz_axis": "along c (towards a neighbouring Al)", "isotope": "27Al", "quadrupole_coupling_size_MHz": 3.79, "highest_NQR_line_MHz": 1.11}, "Al2": {"Vzz_1e21_V_per_m2": -0.71, "asymmetry": 0.55, "Vzz_axis": "along c (towards a neighbouring Al)", "isotope": "27Al", "quadrupole_coupling_size_MHz": 2.53, "highest_NQR_line_MHz": 0.72}}}, "ground_state": {"method": "r²SCAN", "program": "dft", "energy_above_hull_meV_per_atom": 83, "magnetic_order": "antiferromagnetic"}, "notes_on_the_results": {"notes": ["By Löwdin's projections, Al1's p orbital along the axis of Vzz holds 0.79 electrons, and the two across it 0.86 each on average; Al2's p orbital along the axis of Vzz holds 0.87 electrons, and the two across it 0.84 each on average. These counts move charge from anions to cations, so they compare only between sites with like neighbours, and to about 0.03 electron. In our tests an imbalance of under 0.2 electron followed the gradient poorly.", "At Ta, Fe1 and Fe2, a coarser mesh of k-points may change the gradient by up to a quarter, or by 0.04 × 10²¹ V/m² where it is small.", "The remaining notes are on the crystal's structure and ground state.", "In its magnetic order, a distortion strains the crystal by up to 2.4%, which is averaged out in the structure that is given."]}, "run_times": {"this_property": ["r²SCAN single point with electric field gradients, 2 runs (16 atoms, spin-polarised): 57 s (432 k-points) and 90 s (896 k-points) on 16 vCPUs (AMD EPYC).", "r²SCAN single point (16 atoms, 512 k-points, spin-polarised): 68 s on 16 vCPUs (AMD EPYC).", "Together these used 57 vCPU-minutes."]}}